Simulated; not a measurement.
{"formula": "YMg5In6", "space_group": "Immm", "property": "orbital make-up of the electronic states", "method": {"name": "r²SCAN, with Löwdin's projections of the states", "program": "our DFT code", "known_error": "In our tests on 61 crystals, our DFT code and VASP agreed within 0.05 eV on a centre and 1 point on a share nine times in ten, but another choice of orbitals often changes a share by 10 to 60% of itself, and typically moves a centre by 0.1 eV, or by 0.3 for an early metal's d and 0.7 for a metal's p."}, "notes": ["Our DFT code projects the states on free atoms' orbitals, made orthogonal by Löwdin's method, and our own script averages over energy, so counts and shares are approximate.", "A shell's centre is the mean energy of the middle 80% of its filled states, over all its element's atoms, and its marks are the means around their 10% and 90% points. Its count includes its share of the bonds, so a formally empty shell has one too.", "Energies are from the Fermi level, and states are counted down to −17 eV. A shell may have gaps between its marks, so its centre is a mean and needn't be a level. Weight in a distant band can pull a mark far out, and the centre too.", "Densities of states are of both spins, and are converged to about 5%, except beside narrow peaks and in dips. Those at the Fermi level are averaged over about 0.1 eV, so beside a steep edge they take in its tail.", "The rest of the states lies in shells that aren't named, such as most elements' outer s, or in no orbital, as between the atoms. Most metals' empty p shells aren't projected on, so their neighbours' counts and shares take in part of that weight.", "The d shell of Y is wide enough to take in part of the neighbours' states, so its weight in the filled states and at the Fermi level can be too high.", "These states are calculated without spin–orbit coupling, which would split In 5p."], "values": {"filled_shells": {"Y 4d": {"electrons_per_atom": 2.4, "centre_eV": -1.98, "lower_mark_eV": -5.5, "upper_mark_eV": -0.3}, "In 5s": {"electrons_per_atom": 1.4, "centre_eV": -5.51, "lower_mark_eV": -8.2, "upper_mark_eV": -1.7}, "In 5p": {"electrons_per_atom": 2.7, "centre_eV": -2.8, "lower_mark_eV": -6.6, "upper_mark_eV": -0.6}}, "states_at_the_fermi_level_per_eV_per_atom": 0.39, "mean_states_per_eV_per_atom_in_ranges_from_the_fermi_level": {"−1.5 to 0 eV": 0.42, "−0.3 to 0 eV": 0.4, "0 to 0.3 eV": 0.39, "0 to 1.5 eV": 0.4}, "shares_at_the_fermi_level_percent": {"In 5p": 52, "Y 4d": 19, "In 5s": 10, "the rest": 19}, "states_at_the_fermi_level_per_eV_per_atom_of_its_element": {"Y 4d": 0.9, "In 5s": 0.082, "In 5p": 0.41}}, "structure": {"cell": {"a": 4.573, "b": 8.754, "c": 13.934}, "sites": [["Y", "2a", 0, 0, 0], ["Mg", "2d", 0.5, 0, 0.5], ["Mg", "4i", 0, 0, 0.332], ["Mg", "4j", 0.5, 0, 0.1727], ["In", "4h", 0, 0.2451, 0.5], ["In", "8l", 0, 0.2505, 0.1696]], "relaxed_in": "r²SCAN", "starting_structure": "a calculated one from the Alexandria database"}, "ground_state": {"method": "r²SCAN", "program": "our DFT code", "energy_above_hull_meV_per_atom": 29, "magnetic_order": "none"}, "notes_on_the_results": {"notes": ["Within 1.5 eV of the Fermi level the density of states, per eV and atom and averaged over about 0.1 eV, is highest (0.48) at the upper end of that range. Within 1.5 eV of the Fermi level it is lowest (0.36) at +1.10 eV."]}, "run_times": {"this_property": ["Our DFT code, r²SCAN single point with density of states (12 atoms, 9×9×9 k-mesh, 16×16×16 k-mesh for the density of states): 94 s on 16 vCPUs (AMD EPYC)."]}}